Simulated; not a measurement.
{"formula": "CdSnAs2", "space_group": "I-42d", "property": "Seebeck coefficient against doping and temperature", "of": {"carriers": "holes"}, "method": {"name": "Boltzmann equation at a constant relaxation time, on r²SCAN's bands with spin–orbit coupling and without rVV10", "program": "The DFT code and BoltzTraP2 26.3.1", "known_error": "In our tests on six undoped semimetals at 300 K, it had the wrong sign in four, and missed the measured coefficients by 9 to 177 μV/K. In our tests on 18 doped crystals with gaps under 1 eV in r²SCAN, it missed 76 measured coefficients by 24 μV/K in the median, and nine in ten by under 100."}, "notes": ["BoltzTraP2 interpolated the bands from 206 k-points that symmetry leaves distinct, and misses further points near the edges by about 3 meV.", "The undoped values hang on the gap, and the coefficient above all on the assumption that electrons and holes have the same relaxation time.", "Each mass is that of one parabolic band with as many holes and the same conductivity or Seebeck coefficient. Those are of the holes alone, and count the undoped crystal's own among them.", "The values without an axis are for grains of all orientations side by side.", "While one sign of carrier conducts, the coefficient depends on how the relaxation time changes with energy, and not on its length. The second set of values has scattering in proportion to the density of states, which in doped crystals missed measurements by more, nearly always falling short, and sometimes had the wrong sign.", "Doping only moves the Fermi level in the static crystal's bands, which is crude at 10²¹ per cm³. Phonon drag and polarons are left out, and whether the crystal can be so doped or so heated isn't calculated."], "caution": "Some of these results are doubtful; see the notes after them.", "values": {"net_doping_per_cm3": [1e+18, 1e+19, 1e+20, 1e+21], "seebeck_coefficient_microvolt_per_K": {"300 K": [34, 199, 101, 42], "600 K": [-43, 159, 180, 79], "900 K": [-45, 61, 228, 110]}, "seebeck_coefficient_with_scattering_by_density_of_states_microvolt_per_K": {"300 K": [-107, -176, 29, 16], "600 K": [-50, -107, -117, 27], "900 K": [-34, -61, -144, 17]}, "seebeck_coefficient_by_axis_microvolt_per_K": {"a": {"300 K": [54, 206, 100, 42], "600 K": [-40, 172, 180, 80], "900 K": [-45, 66, 229, 110]}, "c": {"300 K": [6, 187, 104, 40], "600 K": [-46, 138, 181, 77], "900 K": [-45, 52, 226, 109]}}, "conductivity_over_relaxation_time_1e18_per_ohm_m_s": {"300 K": [0.25, 0.76, 5.8, 47], "600 K": [0.94, 0.96, 5.6, 46], "900 K": [1.9, 1.7, 5.4, 45]}, "conductivity_over_relaxation_time_by_axis_1e18_per_ohm_m_s": {"a": {"300 K": [0.22, 0.73, 5.7, 46], "600 K": [0.85, 0.9, 5.4, 45], "900 K": [1.8, 1.6, 5.3, 44]}, "c": {"300 K": [0.32, 0.81, 5.9, 50], "600 K": [1.1, 1.1, 5.8, 49], "900 K": [2.2, 1.9, 5.7, 47]}}, "undoped_seebeck_coefficient_microvolt_per_K": {"300 K": -77, "600 K": -64, "900 K": -54}, "undoped_seebeck_coefficient_with_scattering_by_density_of_states_microvolt_per_K": {"300 K": -63, "600 K": -41, "900 K": -31}, "undoped_seebeck_coefficient_by_axis_microvolt_per_K": {"a": {"300 K": -73, "600 K": -65, "900 K": -55}, "c": {"300 K": -81, "600 K": -63, "900 K": -53}}, "undoped_conductivity_over_relaxation_time_1e18_per_ohm_m_s": {"300 K": 0.34, "600 K": 1.0, "900 K": 2.0}, "undoped_conductivity_over_relaxation_time_by_axis_1e18_per_ohm_m_s": {"a": {"300 K": 0.28, "600 K": 0.94, "900 K": 1.9}, "c": {"300 K": 0.45, "600 K": 1.2, "900 K": 2.3}}, "undoped_carriers_of_each_sign_per_cm3": {"300 K": 3.5e+17, "600 K": 1.7e+18, "900 K": 4.6e+18}, "fermi_level_below_the_valence_band_top_eV": {"300 K": [-0.04, 0.02, 0.13, 0.37], "600 K": [-0.13, -0.05, 0.1, 0.36], "900 K": [-0.2, -0.13, 0.05, 0.34]}, "conductivity_mass_in_electron_masses": {"300 K": [0.34, 0.38, 0.49, 0.6], "600 K": [0.46, 0.46, 0.51, 0.61], "900 K": [0.52, 0.52, 0.54, 0.63]}, "seebeck_mass_in_electron_masses": {"300 K": [0.44, 0.51, 0.78, 1.4], "600 K": [0.72, 0.74, 0.89, 1.4], "900 K": [0.93, 0.94, 1.0, 1.3]}, "highest_power_factor_over_relaxation_time_1e10_W_per_m_K2_s": {"300 K": 8.1, "600 K": 29, "900 K": 54}, "doping_at_that_power_factor_per_cm3": {"300 K": 1e+21, "600 K": 1e+21, "900 K": 1e+21}, "seebeck_coefficient_at_that_power_factor_microvolt_per_K": {"300 K": 42, "600 K": 79, "900 K": 112}, "with_a_coefficient_of_at_least_100_microvolt_per_K": {"highest_power_factor_over_relaxation_time_1e10_W_per_m_K2_s": {"300 K": 5.9, "600 K": 27}, "doping_at_that_power_factor_per_cm3": {"300 K": 1e+20, "600 K": 5e+20}, "seebeck_coefficient_at_that_power_factor_microvolt_per_K": {"300 K": 101, "600 K": 101}}, "gap_of_these_bands_eV": 0.01}, "structure": {"cell": {"a": 6.115, "c": 11.967}, "sites": [["Cd", "4a", 0, 0, 0], ["Sn", "4b", 0, 0, 0.5], ["As", "8d", 0.2541, 0.25, 0.125]], "relaxed_in": "r²SCAN+rVV10", "starting_structure": "a calculated one from the Materials Project"}, "ground_state": {"method": "r²SCAN+rVV10", "program": "dft", "energy_above_hull_meV_per_atom": 0, "magnetic_order": "none"}, "notes_on_the_results": {"notes": ["The undoped crystal's own electrons and holes change the coefficient by 10 μV/K or more up to 10¹⁹ per cm³ at 300 K, up to 10¹⁹ at 600 K and up to 10²⁰ at 900 K, and the second set's often at heavier doping and lower temperature too. Those values, of which some even have their sign reversed, hang on the gap, and on giving electrons and holes the same relaxation time. r²SCAN usually makes a gap too narrow. HSE06 gives these bands a gap of 0.25 eV.", "The bands have a gap of 0.01 eV, against a gap or overlap of under 0.05 eV without spin–orbit coupling. A narrow gap or an overlap can change much with the method, and these results with it.", "Within 0.3 eV of their top, the valence bands have maxima at a point near k = (0.03, 0, 0) (one valley). Here k is in the reciprocal axes of the conventional cell. Valleys with a barrier of under 15 meV between them count as one.", "If the real crystal has a gap, even HSE06 may leave it too narrow or closed, since the structure was relaxed without one, which can move the bonds that set it.", "The highest power factor is sought among the dopings of 10¹⁷ to 10²¹ per cm³ that give the coefficient the carriers' own sign, and leave the Fermi level within 0.5 eV of the gap. At 600 K it is still rising at one of those limits. At 300 and 600 K its coefficient is under 100 μV/K in size, so the carriers' own conduction of heat would leave a poor thermoelectric.", "The remaining notes are on the crystal's structure and ground state.", "The ground state's bands, in r²SCAN+rVV10, touch or overlap only slightly, and that functional can close a real gap."]}, "run_times": {"this_property": ["r²SCAN single point, 2 runs (8 atoms): 5 s (75 k-points) and 22 s (432 k-points) on 4 vCPUs.", "r²SCAN single point with band energies, 2 runs (8 atoms, 200 k-points): 9 s (bands at 112 k-points) and 19 s (bands at 301 k-points) on 16 vCPUs (AMD EPYC).", "r²SCAN single point with band energies, 2 runs (8 atoms, 200 k-points): 15 s (bands at 3 k-points) and 15 s (bands at 15 k-points) on 4 vCPUs.", "r²SCAN+SOC single point with band energies, 4 runs (8 atoms, 245 k-points): from 40 s (bands at 16 k-points) to 95 s (bands at 86 k-points) on 16 vCPUs, summing to 4.6 min.", "BoltzTraP2, band interpolation and Boltzmann transport (8 atoms, 12 bands, 206 irreducible k-points): 10 s on 4 vCPUs (AMD EPYC).", "BoltzTraP2, band interpolation and search for valleys (8 atoms, 12 bands, 206 irreducible k-points): 11 s on 4 vCPUs (AMD EPYC).", "Together these used 87 vCPU-minutes."]}}